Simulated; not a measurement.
{"property": "core-level binding energies and their shifts (XPS)", "surface": "hydroxylated α-Al₂O₃(0001), with 15.3 bridging OH per nm²", "species": "What this step leaves on the surface.", "step": "First ligand exchange, on hydroxylated α-Al₂O₃(0001), with 15.3 bridging OH per nm²: SiMe₂(NMe₂)₂ binds at O–H and loses NMe₂ as HNMe₂", "equation": "O–H* + SiMe₂(NMe₂)₂ → O–SiMe₂(NMe₂)* + HNMe₂", "notation": "A star marks what is bound to the surface. Me is methyl and NMe₂ is dimethylamido.", "molecules": ["SiMe₂(NMe₂)₂, bis(dimethylamino)dimethylsilane", "HNMe₂, dimethylamine"], "structure_from": "r²SCAN+rVV10 in our DFT code relaxed it, after a search with a learned potential. In that functional the step's energy is -0.94 eV, where a negative one is downhill. That doesn't show that the step occurs, and the product may have lower forms.", "series": ["Core levels after a step on several surfaces: SiMe₂(NMe₂)₂ binds at X–H and loses NMe₂ as HNMe₂, changing the surface", "Core levels after a step on hydroxylated α-Al₂O₃(0001), with 15.3 bridging OH per nm²: SiMe₂L₂ binds at O–H and loses L as HL, changing the ligand L", "Core levels after a step on hydroxylated α-Al₂O₃(0001), with 15.3 bridging OH per nm²: a precursor of Si binds at O–H and loses NMe₂ as HNMe₂, changing the rest of the precursor", "Core levels after a step on hydroxylated α-Al₂O₃(0001), with 15.3 bridging OH per nm²: SiMe₂(NMe₂)₂ loses one NMe₂ after another, the first as it arrives from the gas, changing the number of ligands already lost"], "slab": "The slab was cut from the bulk crystal, with 4 Al–O₃–Al layers, of which the lowest is held. Each outer Al was replaced by three H. Its back is bare and relaxed. Here its cell has 49 Al, 84 O, 32 H, Si, 4 C and N in all, on 1.37 nm², which makes 0.73 of the added species per nm².", "definition": "A binding energy is the energy that takes one electron out of that atom's core shell, with the other electrons relaxed and the nuclei held, as in the main line of an X-ray photoelectron spectrum (XPS). It counts from the clean face's vacuum level, with the substrate's own lines held where they are on the clean face, as spectra are aligned in practice. A measured spectrum counts from the sample's Fermi level, and so lies several eV lower, so it's the distances between the lines here, the substrate's included, that compare with one. A shift is this line less the other, so that a positive one is a higher binding energy. Its initial-state part is the change in the depth of the shell's Kohn–Sham level without a hole, and its final-state part is the rest, which is negative where the hole is better screened. Satellites, multiplets and vibrations are left out.", "method": "Plane-wave PAW DFT in VASP 6.6.1, in r²SCAN, HSE06 and PBEsol, all on that one structure, with a cutoff of 450 eV, real-space projectors, Gaussian smearing of 0.05 eV, the Γ point, and the Coulomb kernel cut off across the vacuum. The PAW files are Al_GW, O, H, Si_GW, C and N_GW. Each energy is the difference of two self-consistent total energies, with and without the hole (ΔSCF). The hole is spherical and has no spin, and the rest of the core is frozen. The runs have no spin. The electron leaves the slab. Our own classical correction turns the thin slab, with a hole in every cell, into a thick solid with one hole. It treats the hole as a charge in a layered dielectric (after Komsa and Pasquarello, Phys. Rev. Lett. 110, 095505, 2013), whose permittivity is the slab's own answer to a field in r²SCAN. With a hole the bands' fillings are held, with few or no empty bands, so VASP's warnings of too few bands and of their order are expected. The energy is minimised until a step gains under 3 meV, or for at most 16 steps (twice, if those still gain over 30), in PBEsol from the ground state's orbitals, and then in each other functional from the last one's. That aims at the state which grows out of the ground state, though where the hole pulls an empty level down, electrons can drift into it. Charges are Bader's, from critic2, and count the hole's own. They're only a rough guide to a shift, since a hole makes its atom's basin swell, and the border between two atoms of one element moves easily. So a species' gain of Bader electrons overstates what the hole draws from the slab, most of all where its atom is bonded to the surface. A bond here is a distance within about 0.4 Å of the sum of two covalent radii. For H that is 0.3 Å, so a line's fragment may be named without an H that bridges to the surface.", "scale": "The calculation gives only differences, so each functional is made to match one measured line of each element, which no shift depends on: Si 2p3/2 at 107.1 eV in SiH4 gas (our estimate from the 107.3 eV that Ozaki et al., 2016 give for Si 2p, which we take for the doublet's centre); N 1s at 405.52 eV in NH3 gas (as given by Jana and Herbert, 2023); C 1s at 290.84 eV in CH4 gas (as given by Wang and Chong, 2025); O 1s at 539.9 eV in H2O gas (as given by Ozaki et al., 2016); Al 2p3/2 at 72.7 eV from the Fermi level in aluminium (as given by Preobrajenski et al., 2021), with HSE06 made to match r²SCAN on AlCl3 gas instead. ", "known_errors": "Our lab check was on OH, water and small molecules on oxides, half of them on TiO₂. r²SCAN missed 14 measured shifts between two lines of one element in one sample by 0.30 eV on average, or 11% of their mean size (HSE06 by 0.31 eV and PBEsol by 0.29 eV), and by 1.1 at most, and had the right sign in 14 of the 14 of 0.2 eV or more. It missed 4 distances between lines of unlike elements by 0.34 eV on average, or 0.16% (HSE06 by 0.26 eV and PBEsol by 0.53 eV), and by 0.5 at most. That met our own marks. It had no case like this one, with such a species on this sort of substrate, so these values' errors may be larger. The scale of Al is set in a metallic crystal, and carries over to other materials less well. On such scales r²SCAN's binding energies of gases were off from measurements by -0.1 to +0.1 eV for Sn, -1.2 to -0.3 eV for Ti, -1.1 to -0.3 eV for Cr, +0.3 to +0.4 eV for Fe and +0.2 to +0.9 eV for Co (at most 0.3%), and no other element was tested. A distance between such a line and another element's has that error too, and shifts between like compounds should be surer. On the molecules by which we chose the PAW files, r²SCAN's shifts differed on average from those of all-electron PySCF, whose whole core relaxes, by 0.18 eV for Si (7%; 6 molecules; 0.11 eV in the final-state part alone), 0.04 eV for N (1%; 8 molecules; 0.02 eV in the final-state part alone), 0.05 eV for C (1%; 10 molecules; 0.03 eV in the final-state part alone), 0.03 eV for O (2%; 8 molecules; 0.05 eV in the final-state part alone) and 0.15 eV for Al (6%; 6 molecules; 0.09 eV in the final-state part alone). In tests on a few insulators and semiconductors, a line moved by 0.03 eV on average and 0.16 at most with the holes twice as far apart, at the same coverage (21 holes, in PBEsol); by 0.03 eV on average and 0.10 at most with a thicker slab (9 holes, in PBEsol); by 0.01 eV on average and 0.08 at most with a finer k-mesh (15 holes, in PBEsol); by 0.03 eV on average and 0.13 at most with a cutoff of 600 eV and exact projectors (9 holes, in r²SCAN). Between our thin slabs of one compound, the distance of the substrate's own lines from each other varies by up to about 0.4 eV (0.7 in SrTiO₃). No shift of a surface species from a free molecule was checked against measurements, and such a one also has the error of the face's vacuum level. The lines are for this coverage, and include the field of the species in the other cells. In three PBEsol tests outside metals, a quarter of the coverage moved a line by 0.14 to 0.37 eV, or 14 to 27% of the species' change to the vacuum level. A line also depends on its structure: bonds 0.02 Å shorter moved one molecule's Hf 4f by 0.22 eV.", "substrate": {"about": "Its own lines are of a hole on one atom near the clean slab's middle, which is only 4 Å under its outermost atoms, moved by their initial-state shifts to the mean of that element's atoms there.", "binding_energy_eV": {"Al 2p3/2": {"r²SCAN": 77.52, "HSE06": 77.42, "PBEsol": 77.28}, "O 1s": {"r²SCAN": 534.24, "HSE06": 534.16, "PBEsol": 534.34}}, "standard_deviation_of_those_atoms'_levels_in_r²SCAN_eV": {"Al": 0.13, "O": 0.04}, "electronic_permittivity_in_the_slab's_middle_in_r²SCAN": 3.1, "change_of_the_vacuum_level_from_the_clean_face's_in_r²SCAN_eV": 0.03}, "lines": [{"line": "Si 2p3/2", "atom": "Si1", "which_is": "Si in C4H12NSi, bonded to N and 2 C, and to O of the surface", "atoms_like_it_with_itself": 1, "bond_lengths_ang": {"N": [1.76], "C": [1.87, 1.87], "surface O": [1.64]}, "height_over_the_clean_face's_outermost_heavy_atom_ang": 1.8, "binding_energy_eV": {"r²SCAN": 105.4, "HSE06": 105.41, "PBEsol": 105.33}, "shifts": [{"from": "free SiMe2(NMe2)2's Si bonded to 2 N and 2 C", "eV": {"r²SCAN": -0.54, "HSE06": -0.56, "PBEsol": -0.58}, "initial-state_part_in_r²SCAN_eV": 0.21, "final-state_part_in_r²SCAN_eV": -0.75}], "in_r²SCAN": {"bader_charge_without_and_with_the_hole_e": [2.98, 2.5], "species'_gain_of_bader_electrons_with_the_hole": 0.26, "correction_for_the_hole's_images_already_included_eV": 2.48}}, {"line": "N 1s", "atom": "N2", "which_is": "N in C4H12NSi, bonded to 2 C and Si", "atoms_like_it_with_itself": 1, "bond_lengths_ang": {"C": [1.46, 1.46], "Si": [1.76]}, "hydrogen_bonds": ["accepted from O, 1.68 Å from the H"], "height_over_the_clean_face's_outermost_heavy_atom_ang": 2.4, "binding_energy_eV": {"r²SCAN": 402.95, "HSE06": 402.97, "PBEsol": 403.1}, "shifts": [{"from": "free SiMe2(NMe2)2's N bonded to 2 C and Si", "eV": {"r²SCAN": -0.7, "HSE06": -0.71, "PBEsol": -0.71}, "initial-state_part_in_r²SCAN_eV": 0.12, "final-state_part_in_r²SCAN_eV": -0.82}], "in_r²SCAN": {"bader_charge_without_and_with_the_hole_e": [-1.54, -1.33], "species'_gain_of_bader_electrons_with_the_hole": 0.13, "correction_for_the_hole's_images_already_included_eV": 2.53}}, {"line": "C 1s", "atom": "C3", "which_is": "C in C4H12NSi, bonded to 3 H and Si", "atoms_like_it_with_itself": 2, "bond_lengths_ang": {"H": [1.09, 1.09, 1.09], "Si": [1.87]}, "height_over_the_clean_face's_outermost_heavy_atom_ang": 2.6, "binding_energy_eV": {"r²SCAN": 288.66, "HSE06": 288.67, "PBEsol": 288.69}, "shifts": [{"from": "free SiMe2(NMe2)2's C bonded to 3 H and Si", "eV": {"r²SCAN": -0.92, "HSE06": -0.92, "PBEsol": -0.94}, "initial-state_part_in_r²SCAN_eV": -0.08, "final-state_part_in_r²SCAN_eV": -0.84}], "in_r²SCAN": {"bader_charge_without_and_with_the_hole_e": [-0.73, -1.4], "species'_gain_of_bader_electrons_with_the_hole": 0.11, "correction_for_the_hole's_images_already_included_eV": 2.53}}, {"line": "C 1s", "atom": "C4", "which_is": "C in C4H12NSi, bonded to 3 H and N", "atoms_like_it_with_itself": 2, "bond_lengths_ang": {"H": [1.09, 1.1, 1.1], "N": [1.46]}, "height_over_the_clean_face's_outermost_heavy_atom_ang": 2.9, "binding_energy_eV": {"r²SCAN": 290.16, "HSE06": 290.17, "PBEsol": 290.11}, "shifts": [{"from": "free SiMe2(NMe2)2's C bonded to 3 H and N", "eV": {"r²SCAN": -0.88, "HSE06": -0.88, "PBEsol": -0.9}, "initial-state_part_in_r²SCAN_eV": -0.1, "final-state_part_in_r²SCAN_eV": -0.78}], "in_r²SCAN": {"bader_charge_without_and_with_the_hole_e": [0.35, -0.76], "species'_gain_of_bader_electrons_with_the_hole": 0.09, "range_of_the_like_atoms'_initial-state_shifts_from_this_one_eV": [0.0, 0.09], "correction_for_the_hole's_images_already_included_eV": 2.59}}, {"line": "O 1s", "atom": "O5", "which_is": "surface O bonded to 2 Al, and to Si of the species", "atoms_like_it_with_itself": 1, "bond_lengths_ang": {"Al": [1.85, 2.07], "species Si": [1.64]}, "hydrogen_bonds": ["accepted from O, 2.24 Å from the H"], "height_over_the_clean_face's_outermost_heavy_atom_ang": 0.2, "binding_energy_eV": {"r²SCAN": 535.0, "HSE06": 534.91, "PBEsol": 535.06}, "shifts": [{"from": "the substrate's own line", "eV": {"r²SCAN": 0.76, "HSE06": 0.75, "PBEsol": 0.72}, "initial-state_part_in_r²SCAN_eV": 0.56, "final-state_part_in_r²SCAN_eV": 0.2}], "in_r²SCAN": {"bader_charge_without_and_with_the_hole_e": [-1.64, -0.94], "correction_for_the_hole's_images_already_included_eV": 2.32}}], "agreement_of_the_functionals": {"shifts_whose_sign_they_agree_on": 5, "shifts_whose_sign_they_disagree_on": 0, "their_mean_span": "0.03 eV, or 4% of the shifts' mean size"}, "clean_face's_top_atoms'_binding_energies_in_r²SCAN_eV": ["O bonded to H and 2 Al, 0.0 Å deep: 535.89", "O bonded to 4 Al, 2.2 Å deep: 534.48"], "structure": {"about": "In Å, with z along the outward normal. The atoms with lines are numbered, and the rest of the species and the slab's nearest atoms follow.", "cell_ang": [[12.576, 0.0, 0.0], [-6.288, 10.891, 0.0], [0.0, 0.0, 21.0]], "atoms": ["Si1 0.00 0.00 0.00", "N2 -0.57 -1.56 0.57", "C3 -1.11 1.27 0.81", "C4 0.36 -2.54 1.12", "O5 -0.02 0.09 -1.64", "C 1.67 0.26 0.81", "H 1.99 1.30 0.70", "H 1.55 0.09 1.89", "H 2.46 -0.40 0.46", "H -1.09 1.11 1.90", "H -2.16 1.21 0.50", "H -0.73 2.27 0.62", "C -1.91 -1.71 1.13", "H -0.04 -3.55 0.97", "H 1.31 -2.48 0.59", "H 0.53 -2.41 2.20", "H -2.22 -2.76 1.05", "H -2.62 -1.10 0.57", "H -1.96 -1.44 2.20", "H -0.85 -2.15 -0.98", "Al 1.02 1.19 -2.69", "H 2.83 0.87 -1.02", "H -1.81 2.60 -1.00", "Al 0.15 -1.43 -3.03", "H -2.25 0.29 -1.85", "H -3.29 -3.30 -1.02", "H 2.29 -1.32 -1.83", "O 1.54 -1.95 -1.83", "O -2.97 -0.36 -1.83", "H -4.21 1.37 -1.02", "O -1.93 2.30 -1.90", "O 2.61 0.74 -1.94", "O -1.02 -2.38 -1.93", "O 1.30 -0.25 -3.95", "H 1.21 -4.88 -1.02", "O 0.63 2.73 -1.81", "H -0.58 4.46 -1.02", "O -0.35 1.66 -3.96", "O -1.43 -0.94 -3.97", "H 3.87 2.90 -1.02", "H 3.65 -3.68 -0.98", "O 0.81 -4.59 -1.84", "H 4.82 -1.77 -1.03"]}, "run_times": ["the ground state of a slab in VASP, in PBEsol and then r²SCAN and then HSE06, with its answer to a field (171 atoms): 1,414 s on 16 vCPUs (AMD EPYC).", "a core hole of a slab in VASP, in PBEsol and then r²SCAN and then HSE06, 5 runs (171 atoms): 916 to 1,393 s each on 16 vCPUs (AMD EPYC, Intel Xeon)."]}